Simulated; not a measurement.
{"formula": "Ba2SmInSe5", "space_group": "Cmc2_1", "property": "the gap in a hybrid that is tuned to an exact condition in this crystal", "method": {"name": "an optimally tuned hybrid, starting from the crystal as relaxed in r²SCAN+rVV10", "program": "Our DFT code; Quantum ESPRESSO 7.5 and the patched development version 8.0dev_s227 for the tuning; Wannier90 4.0.3", "run_in": "an optimally tuned hybrid", "in_general": "It is a PBE-based variant of Wing et al.'s hybrid (arXiv:2012.03278). Exact exchange has a share 1/ε∞ at long range. At short range it is tuned until removing an electron from a valence Wannier function costs its level's depth. Elements beyond Ni bring spin–orbit coupling. On 16 simple solids' measured cells, ours missed measured gaps by 0.13 eV on average, 0.4 at worst, allowing for omitted zero-point motion. Quantum ESPRESSO gives the energies, Wannier90 the function, pydefect the images' term and our DFT code the bands. Our own scripts find the share and the function's level and spread, and take spin–orbit coupling and off-mesh edges from a simpler hybrid.", "caveats": ["With r²SCAN's permittivity in place of a hybrid's, this version's gaps lay 0.1 eV under the published method's on average in 16 solids, and 0.3 eV under at most.", "Our PAW files hold the 4f electrons of Sm in the core, as those of a trivalent ion, so its 4f moments and levels are left out unless a method treats that shell by name."]}, "notes": ["The crystal as relaxed in r²SCAN+rVV10 was calculated, with no atom moved, in a hybrid based on PBE whose share of exact exchange changes smoothly with the distance between electrons, from one value to another, and is half-way at 1.3 Å. That distance, set by a range parameter of 0.2 per bohr, is held fixed. Quantum ESPRESSO and Wannier90 tuned the share, and our DFT code gave the bands.", "The 4f electrons of Sm are held in the core, so this is the gap between the other bands, and any 4f level inside it is missed. The hybrid's stated error wasn't measured on such crystals.", "Our DFT code can't include spin–orbit coupling with that core."], "values": {"band_gap_by_the_optimally_tuned_hybrid_in_eV": 2.54, "excess_of_the_least_direct_gap_over_the_band_gap_by_the_optimally_tuned_hybrid_in_eV": 0, "tuned_share_of_exact_exchange_at_short_range_in_%": 36.1, "spread_of_the_Wannier_function_that_it's_tuned_on_in_Å²": 2.95}, "structure": {"cell": {"a": 4.302, "b": 18.905, "c": 13.325}, "sites": [["Ba", "4a", 0, 0.1164, 0], ["Ba", "4a", 0, 0.1312, 0.3675], ["Sm", "4a", 0, 0.211, 0.6646], ["In", "4a", 0, 0.4486, 0.2449], ["Se", "4a", 0, 0.0481, 0.6322], ["Se", "4a", 0, 0.2909, 0.021], ["Se", "4a", 0, 0.3143, 0.3158], ["Se", "4a", 0, 0.3588, 0.6813], ["Se", "4a", 0, 0.4948, 0.9166]], "relaxed_in": "r²SCAN+rVV10", "starting_structure": "a measured one from the Crystallography Open Database"}, "notes_on_the_results": {"notes": ["At long range the share is 16.1%, the inverse of the electronic permittivity, which by perturbation theory in r²SCAN is 6.20, the mean of the principal values 5.99, 6.12 and 6.49.", "The share at short range was tuned on a Wannier function of the topmost isolated valence bands (14 per formula unit). Of the functions nearest to Se, which make up 97% of the levels near the valence top, it had the highest mean level in a first trial. Its centre is at Se, and its spread is 2.95 Å².", "In exact theory, taking an electron out of the highest filled level costs just that level's depth. A solid's bands are too spread out to show whether a hybrid obeys this, so it is asked of the function. In a cell of 54 atoms, with 0.28 eV added for the hole's periodic images, taking the electron out cost 0.17 eV more than the depth at a share of 26%, and within 0.01 eV of the depth at a share of 36%. A straight line through those gives the tuned share, 36.1%. An error of a tenth in the images' term would move that by 1.7 points.", "Band gap in the tuned hybrid, without spin–orbit coupling: 2.54 eV, direct, at Γ."]}, "run_times": {"this_calculation": ["Our DFT code, r²SCAN DFPT permittivity and Born charges with their ground state (18 atoms, 40 k-points, 80-point k-mesh for the field's response in a reduced basis): 11 min on 16 vCPUs (Intel Xeon).", "pydefect, image-charge correction: 1 s on 4 vCPUs (Intel Xeon).", "Our DFT code, PBE-based global hybrid single point with band energies (18 atoms, 20 k-points, bands at 2 k-points): 1.8 min on 32 vCPUs (AMD EPYC).", "Our DFT code, range-separated hybrid single point (18 atoms, 20 k-points): 1.9 min on 32 vCPUs (AMD EPYC)."]}}